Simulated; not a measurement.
{"formula": "Rb2NaCrI6", "space_group": "C2/m", "property": "orbital make-up of the electronic states", "method": {"name": "r²SCAN+U+rVV10 (U = 1 eV on Cr), with Löwdin's projections of the states", "program": "our DFT code", "known_error": "In our tests on eleven compounds of Cr to Ni, VASP's U, which acts on other orbitals than our DFT code's, gave the d states 1 to 9 points more of the valence edge, in one made the lowest empty state another band's, and moved the d states' centre up by up to 0.4 eV and the anion's p down by up to 0.6 in the five where those were compared, while another choice of orbitals often changes a share by 10 to 60% of itself."}, "notes": ["Our DFT code projects the states on free atoms' orbitals, made orthogonal by Löwdin's method, and our own script averages over energy, so counts and shares are approximate.", "A shell's centre is the mean energy of the middle 80% of its filled states, over all its element's atoms, and its marks are the means around their 10% and 90% points. Its count includes its share of the bonds, so a formally empty shell has one too.", "Energies are from the valence-band top, and states are counted down to −17 eV. A shell may have gaps between its marks, so its centre is a mean and needn't be a level. Weight in a distant band can pull a mark far out, and the centre too.", "The U lowers the filled states of the shell that it acts on and raises the empty ones, so these figures depend on its size.", "The shares of the highest filled and the lowest empty state are means over any states that are degenerate with them. Those within 0.3 eV can differ, since a flatter band nearby can outweigh that state.", "The rest of the states lies in shells that aren't named, such as most elements' outer s, or in no orbital, as between the atoms. Most metals' empty p shells aren't projected on, so their neighbours' counts and shares take in part of that weight.", "These states are calculated without spin–orbit coupling, which would split I 5p and Rb 4p.", "The remaining notes are on the crystal's structure and ground state.", "In our tests on five chlorides and bromides, the gap in r²SCAN with a U was up to 1.5 eV too narrow.", "With spin–orbit coupling a gap in r²SCAN+U+rVV10 is usually too narrow, so it needn't be nearer the real one than the gap without.", "r²SCAN+U+rVV10 can choose the wrong magnetic order, or give one to a crystal that really has none."], "caution": "The crystal's structure or ground state is in some doubt; see the notes after the results.", "values": {"filled_shells": {"Rb 4p": {"electrons_per_atom": 6.0, "centre_eV": -10.2, "lower_mark_eV": -10.2, "upper_mark_eV": -10.2}, "Cr 3d": {"electrons_per_atom": 4.7, "centre_eV": -2.21, "lower_mark_eV": -3.2, "upper_mark_eV": -1.0}, "I 5p": {"electrons_per_atom": 5.5, "centre_eV": -1.42, "lower_mark_eV": -2.9, "upper_mark_eV": -0.3}}, "shares_within_0.3_eV_of_the_valence_band_top_percent": {"I 5p": 98, "Cr 3d": 1, "the rest": 1}, "shares_within_0.3_eV_of_the_conduction_band_bottom_percent": {"Cr 3d": 49, "I 5p": 45, "the rest": 6}, "shares_of_the_highest_filled_state_percent": {"I 5p": 99, "the rest": 1}, "shares_of_the_lowest_empty_state_percent": {"Cr 3d": 52, "I 5p": 41, "the rest": 7}}, "structure": {"cell": {"a": 13.461, "b": 8.005, "c": 7.463, "beta": 102.89}, "sites": [["Rb", "4i", 0.3317, 0, 0.2646], ["Na", "2a", 0, 0, 0], ["Cr", "2c", 0, 0, 0.5], ["I", "4i", 0.1732, 0, 0.7878], ["I", "8j", 0.0867, 0.2436, 0.3201]], "relaxed_in": "r²SCAN+U+rVV10 (U = 1 eV on Cr)", "starting_structure": "a calculated one, made by putting other elements into a structure from the Materials Project or the Crystallography Open Database and relaxing it with the learned potential PET-OMat"}, "ground_state": {"method": "r²SCAN+U+rVV10", "program": "our DFT code", "energy_above_hull_meV_per_atom": 16, "magnetic_order": "antiferromagnetic"}, "notes_on_the_results": {"notes": ["The highest energy at which Rb 4p holds most of the states is −10.10 eV, and the next band begins 6.20 eV above that.", "The remaining notes are on the crystal's structure and ground state.", "The crystal's relaxation began in space group P-3m1 with 10 atoms in the primitive cell, and didn't keep that symmetry.", "The ground state's band edges weren't searched for again with spin–orbit coupling, so its gap with that may be too wide."]}, "run_times": {"this_property": ["Our DFT code, r²SCAN+U+rVV10 single point with density of states (20 atoms, 48 k-points, 256-point k-mesh for the density of states, spin-polarised): 6.3 min on 16 vCPUs (Intel Xeon)."]}}